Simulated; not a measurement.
{"formula": "CrGeS3", "space_group": "P2_1/m", "property": "Bader charges", "method": {"name": "r²SCAN+rVV10, with Bader's analysis of the density", "program": "our DFT code", "known_error": "In our tests on over 100 crystals, our DFT code's and VASP's mean charges of an element differed by 0.01 e in the median, and by about 0.3 e at most, in perchlorates, where our DFT code's match a calculation with all the electrons."}, "notes": ["Sites are numbered by element in the order of the structure's list, and are given only where an element's atoms differ by 0.05 e or more.", "A Bader charge is not an oxidation state: in a salt it's usually smaller, and in an alloy it also counts how the atoms share the space.", "Our own script averages the atoms' charges, and gives any maximum of the density on a bond between two like atoms of a non-metal or metalloid to those atoms.", "The remaining notes are on the crystal's structure and ground state.", "r²SCAN+rVV10 can choose the wrong magnetic order, or give one to a crystal that really has none."], "caution": "The crystal's structure or ground state is in some doubt; see the notes after the results.", "structure": {"cell": {"a": 6.154, "b": 3.502, "c": 8.703, "beta": 91.22}, "sites": [["Cr", "2e", 0.0748, 0.25, 0.1621], ["Ge", "2e", 0.4291, 0.25, 0.7968], ["S", "2e", 0.081, 0.25, 0.6901], ["S", "2e", 0.3929, 0.25, 0.3286], ["S", "2e", 0.7599, 0.25, 0.99]], "relaxed_in": "r²SCAN+rVV10", "starting_structure": "a calculated one from the Alexandria database"}, "values": {"mean_charges_e": {"Cr": 1.38, "Ge": 1.15, "S": -0.84}, "charges_of_unlike_sites_e": {"S1": -0.79, "S2": -0.77, "S3": -0.96}, "mean_basin_volumes_Å3": {"Cr": 9.6, "Ge": 13.2, "S": 23.7}}, "ground_state": {"method": "r²SCAN+rVV10", "program": "our DFT code", "energy_above_hull_meV_per_atom": 46, "magnetic_order": "antiferromagnetic"}, "notes_on_the_results": {"notes": ["The remaining notes are on the crystal's structure and ground state.", "Another structure of this formula, one built by analogy with a form of CrGeTe₃, in space group R-3, lies 17 meV per atom below the crystal.", "Against the structure on which the magnetic orders were first compared, the lowest one's relaxation strains the crystal by up to 1.3% and shifts atoms by up to 0.08 Å.", "Calculated moments can open a gap as narrow as this crystal's in one that is really a metal, as r²SCAN's do in TaSe₂, though a real gap may also be wider."]}, "run_times": {"this_property": ["Our DFT code, r²SCAN+rVV10 single point with Bader charges (20 atoms, 108 k-points, spin-polarised): 44 s on 16 vCPUs (AMD EPYC)."]}}